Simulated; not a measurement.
{"material": "amorphous SiO₂/largely crystalline HfO₂ with an oxide layer of 50% Al and 50% Ga", "family": "dipole layers between amorphous silica and largely crystalline hafnia", "design": {"dopant": "Ga", "codopant": "Al", "share": 50}, "added_cations_1e14_per_cm2": {"Al": 3.63, "Ga": 3.63}, "method": "Learned potentials made this structure. NEP89 quenched the two films, and PET-MAD relaxed them, and then, with every mass set to 25 u, melted the middle of the stack at 5000 K, held it at 3200 K for 4.5 ps, cooled it to 1400 K in 9 ps and then to 100 K, and relaxed it. r²SCAN at 500 eV (PAW, Γ point, dipole correction) then relaxed it for up to 12 steps, towards 0.12 eV/Å. Atoms tagged 0 stayed where the potentials put them, and those tagged 2 moved as one body. The undoped stacks' and crystalline oxides' values were calculated beforehand in the DFT code, with the same PAW files. A threshold shift is the vacuum step of a blank, which is the same stack with a layer of HfO₂, less this stack's.", "check_against_measurements": "This method missed its check: for six elements, differences between mean shifts were 0.32 V off, where 0.25 was allowed and predicting no change gives 0.44. That supports a large change's direction, and not its size. The other quantities are unchecked. Measured with Al alone, in other stacks: +40 mV for each 10¹⁴/cm² (Suarez-Segovia et al., IEEE Electron Device Letters), and +0.12 V for 0.56 nm of its oxide (Zheng et al., IEEE Transactions on Electron Devices, 2022). No measured shift was compared for Ga.", "limits": "There is no silicon channel, gate metal or fixed charge, and the layer was put at the interface by hand. The potentials have no explicit long-range electrostatics. PET-MAD's energies favour large dipoles more than r²SCAN's do, so it probably exaggerates differences between layers. The slab's free faces can set its gap. The melt's height is fixed by an assumed volume for each oxide, which the added thickness mostly repeats.", "note": "This is one small glass. Its step scatters from glass to glass by 0.6 to 1.2 V, depending on the layer, so only the mean of many is a prediction. A state's shares are as the DFT code divides it among the atoms, and another division would give other shares.", "zero_of_the_shifts": "The blank only adds HfO₂ to HfO₂, which should shift nothing, yet its vacuum step lies 0.26 ± 0.05 V from that of the stack with no layer, for an unknown cause. So the zero of these shifts is unsure by about that much, and those from the blank were mostly more negative than the measured ones.", "threshold_shift_of_all_cells_V": {"mean": 0.173, "standard_error": 0.076, "cells": 128, "mean_from_the_stack_with_no_layer": 0.437}, "r2SCAN": {"vacuum_step_hafnia_less_silica_eV": -2.152, "slab_gap_eV": 4.006, "highest_filled_state_shares": {"O": 0.94, "Si": 0.0, "Hf": 0.03, "Ga": 0.01, "Al": 0.01}, "lowest_empty_state_shares": {"O": 0.43, "Si": 0.0, "Hf": 0.57, "Ga": 0.0, "Al": 0.0}, "threshold_shift_V": 0.56, "largest_force_left_eV_per_angstrom": 0.065, "dopants": {"Al": {"effective_coordination_number": 4.14, "oxygen_bond_angstrom": 1.792, "share_of_its_oxygens_on_Si": 0.29, "share_of_its_oxygens_on_Hf": 0.64}, "Ga": {"effective_coordination_number": 3.83, "oxygen_bond_angstrom": 1.85, "share_of_its_oxygens_on_Si": 0.4, "share_of_its_oxygens_on_Hf": 0.53}}, "Si_O_Si_bridges": 44, "oxygens_on_one_Si": 8, "O_O_bonds": 0}, "structure_from_the_learned_potentials": {"cell_angstrom": [10.5, 10.5, 28.0], "elements": "O O O Si O Si O Si O O O Si Si O Si O Si O O Si O O O Si Si O O O Si Si O Si O Si O Si O Si O Si O O Si O Si O O O O Si O O O O O O O O O O Si O Si O Si O O O O O Si O O O O O Hf O Hf Hf Hf Hf O O O O Hf O O Hf O O Hf O O Hf O O Hf O O O Hf O O O O Hf O Hf Hf O O O Hf O Hf O Hf O Hf O O Hf O O O O O O O O O O Hf Hf O Hf O Hf O O Hf O O O O Ga O O Al O Ga Ga Al O O O O O Al Al O Ga", "tags": "00010110010111000001011011011100011010101001101101001010110000110101000111112111221121212222221222112111212122122211121211122221211211212212211211111111111111111111", "positions_angstrom": [[5.747, 2.725, 7.37], [1.735, 3.892, 5.402], [0.318, 4.396, 7.548], [6.252, 3.088, 8.843], [6.294, 5.914, 7.23], [5.882, 1.332, 11.127], [2.463, 4.369, 9.396], [0.259, 4.372, 5.921], [9.318, 0.576, 5.14], [6.706, 5.253, 12.289], [5.131, 6.697, 5.135], [9.715, 8.7, 10.897], [0.99, 4.977, 8.945], [3.635, 1.927, 13.582], [8.843, 1.992, 5.8], [10.344, 5.91, 5.518], [7.461, 5.685, 8.332], [9.013, 8.357, 5.78], [1.593, 8.544, 7.504], [6.66, 8.983, 10.676], [6.5, 4.325, 5.18], [5.726, 8.95, 9.355], [1.341, 1.592, 11.656], [5.953, 2.95, 5.781], [1.602, 8.052, 9.01], [6.229, 7.769, 11.66], [3.918, 0.04, 8.367], [10.445, 4.943, 10.193], [10.474, 5.777, 11.633], [4.26, 8.968, 8.703], [9.634, 3.344, 5.31], [9.035, 6.769, 5.982], [1.346, 0.962, 8.172], [3.797, 4.553, 10.312], [5.19, 10.19, 15.297], [6.416, 5.857, 5.601], [0.362, 8.696, 9.767], [2.049, 9.017, 6.022], [6.591, 1.791, 9.727], [10.226, 0.905, 8.203], [7.028, 6.292, 9.764], [4.352, 7.884, 7.473], [3.193, 3.701, 6.13], [1.401, 6.499, 8.77], [6.145, 6.236, 11.151], [0.735, 9.336, 5.164], [3.04, 8.443, 9.657], [6.576, 2.168, 12.348], [9.304, 1.963, 7.369], [7.917, 1.82, 13.199], [8.743, 6.346, 7.555], [9.842, 10.011, 7.476], [1.519, 6.099, 12.006], [4.4, 3.028, 5.217], [8.23, 8.943, 10.283], [3.531, 5.275, 6.611], [5.007, 3.799, 9.59], [4.287, 1.431, 11.058], [7.236, 1.981, 5.465], [2.794, 10.474, 6.129], [9.833, 9.723, 5.876], [7.792, 6.409, 5.027], [10.345, 1.025, 11.377], [9.234, 1.846, 12.259], [3.943, 6.858, 6.237], [9.907, 1.093, 9.789], [7.516, 4.09, 8.65], [9.7, 7.224, 11.56], [2.828, 7.73, 5.424], [3.059, 2.506, 7.252], [2.815, 0.906, 7.482], [6.351, 10.33, 11.48], [2.309, 2.708, 19.343], [7.414, 8.999, 16.783], [3.481, 6.341, 14.43], [2.131, 4.183, 14.413], [0.376, 5.545, 22.543], [1.981, 7.813, 19.33], [0.578, 3.282, 18.349], [10.453, 10.344, 19.14], [2.127, 8.21, 21.438], [7.375, 5.546, 22.543], [0.771, 6.348, 16.322], [0.824, 1.085, 17.864], [7.376, 6.798, 20.959], [3.284, 10.008, 18.656], [9.125, 8.209, 21.441], [6.116, 6.356, 17.159], [7.373, 4.074, 21.155], [5.622, 2.958, 21.445], [0.374, 9.324, 21.155], [9.124, 4.398, 22.97], [7.376, 0.293, 22.549], [7.373, 1.547, 20.967], [7.112, 3.702, 17.275], [0.375, 0.292, 22.549], [5.63, 9.646, 22.97], [2.125, 4.396, 22.973], [3.782, 7.775, 18.548], [3.584, 5.856, 17.85], [7.378, 9.327, 21.152], [5.61, 8.254, 19.294], [7.253, 9.289, 18.735], [7.969, 3.159, 14.243], [5.62, 1.59, 22.922], [8.323, 5.767, 15.12], [2.123, 6.838, 22.911], [0.117, 7.112, 18.485], [5.625, 6.841, 22.913], [3.874, 5.546, 22.541], [5.358, 4.638, 17.59], [3.872, 4.072, 21.153], [9.123, 9.644, 22.973], [9.127, 1.588, 22.922], [2.93, 2.574, 15.433], [9.215, 8.453, 19.349], [4.587, 8.062, 14.831], [2.122, 1.586, 22.924], [2.524, 5.473, 16.092], [5.622, 4.4, 22.967], [4.049, 1.371, 18.923], [9.709, 3.75, 16.532], [7.835, 0.492, 14.092], [2.123, 2.955, 21.448], [0.375, 6.797, 20.958], [3.875, 6.798, 20.958], [2.128, 9.644, 22.968], [2.253, 0.51, 15.138], [9.127, 6.839, 22.915], [8.606, 0.34, 18.902], [4.353, 3.984, 16.035], [0.375, 1.546, 20.966], [9.184, 2.861, 19.26], [3.369, 8.344, 16.595], [9.123, 2.958, 21.447], [2.19, 10.199, 16.953], [3.872, 1.547, 20.966], [5.628, 8.21, 21.439], [3.554, 1.501, 17.038], [3.877, 0.293, 22.548], [3.88, 9.326, 21.155], [0.582, 9.094, 17.645], [7.4, 2.069, 18.639], [0.375, 4.072, 21.156], [3.794, 9.042, 13.344], [4.537, 5.93, 10.815], [6.012, 0.453, 18.717], [3.842, 0.166, 14.044], [9.719, 4.907, 12.741], [7.708, 1.423, 16.635], [7.421, 7.093, 16.18], [6.442, 7.633, 14.793], [6.997, 10.468, 15.609], [2.696, 5.272, 13.05], [9.681, 5.506, 16.256], [5.496, 3.0, 19.163], [8.923, 6.743, 17.308], [10.14, 9.956, 11.837], [3.309, 3.924, 11.78], [1.833, 3.656, 16.785], [2.971, 2.136, 11.925], [8.184, 3.038, 16.011], [0.431, 5.2, 18.658], [8.07, 4.994, 13.448]]}, "structure_after_r2SCAN": {"cell_angstrom": [10.5, 10.5, 28.0], "elements": "O O O Si O Si O Si O O O Si Si O Si O Si O O Si O O O Si Si O O O Si Si O Si O Si O Si O Si O Si O O Si O Si O O O O Si O O O O O O O O O O Si O Si O Si O O O O O Si O O O O O Hf O Hf Hf Hf Hf O O O O Hf O O Hf O O Hf O O Hf O O Hf O O O Hf O O O O Hf O Hf Hf O O O Hf O Hf O Hf O Hf O O Hf O O O O O O O O O O Hf Hf O Hf O Hf O O Hf O O O O Ga O O Al O Ga Ga Al O O O O O Al Al O Ga", "tags": "00010110010111000001011011011100011010101001101101001010110000110101000111112111221121212222221222112111212122122211121211122221211211212212211211111111111111111111", "positions_angstrom": [[5.747, 2.725, 7.37], [1.735, 3.892, 5.402], [0.318, 4.396, 7.548], [6.247, 3.09, 8.838], [6.294, 5.914, 7.23], [5.767, 1.284, 11.044], [2.411, 4.311, 9.405], [0.259, 4.372, 5.921], [9.318, 0.576, 5.14], [6.546, 5.156, 12.188], [5.131, 6.697, 5.135], [9.671, 8.655, 10.881], [0.967, 4.971, 8.939], [3.442, 1.74, 13.505], [8.843, 1.992, 5.8], [10.344, 5.91, 5.518], [7.461, 5.685, 8.332], [9.013, 8.357, 5.78], [1.593, 8.544, 7.504], [6.614, 8.95, 10.655], [6.5, 4.325, 5.18], [5.714, 8.92, 9.32], [1.226, 1.587, 11.65], [5.953, 2.95, 5.781], [1.59, 8.041, 9.007], [6.179, 7.735, 11.635], [3.918, 0.04, 8.367], [10.358, 4.938, 10.128], [10.343, 5.722, 11.587], [4.241, 8.965, 8.692], [9.634, 3.344, 5.31], [9.035, 6.769, 5.982], [1.346, 0.962, 8.172], [3.76, 4.527, 10.286], [4.856, 10.025, 15.178], [6.416, 5.857, 5.601], [0.317, 8.638, 9.751], [2.049, 9.017, 6.022], [6.545, 1.759, 9.69], [10.226, 0.905, 8.203], [6.996, 6.297, 9.747], [4.352, 7.884, 7.473], [3.193, 3.701, 6.13], [1.438, 6.479, 8.781], [6.058, 6.219, 11.092], [0.735, 9.336, 5.164], [3.02, 8.459, 9.658], [6.421, 2.12, 12.279], [9.304, 1.963, 7.369], [7.735, 1.684, 13.127], [8.743, 6.346, 7.555], [9.842, 10.011, 7.476], [1.383, 6.017, 11.98], [4.4, 3.028, 5.217], [8.188, 8.949, 10.291], [3.531, 5.275, 6.611], [4.99, 3.792, 9.58], [4.175, 1.398, 10.94], [7.236, 1.981, 5.465], [2.794, 10.474, 6.129], [9.833, 9.723, 5.876], [7.792, 6.409, 5.027], [10.254, 0.968, 11.369], [9.086, 1.724, 12.237], [3.943, 6.858, 6.237], [9.864, 1.051, 9.78], [7.516, 4.09, 8.65], [9.606, 7.182, 11.544], [2.828, 7.73, 5.424], [3.059, 2.506, 7.252], [2.815, 0.906, 7.482], [6.229, 10.293, 11.437], [1.841, 2.469, 19.217], [7.041, 8.808, 16.653], [3.2, 6.142, 14.438], [1.845, 3.987, 14.279], [-0.1, 5.285, 22.413], [1.525, 7.583, 19.218], [0.125, 3.074, 18.205], [9.994, 10.15, 19.003], [1.651, 7.949, 21.308], [6.899, 5.286, 22.413], [0.41, 6.164, 16.212], [0.326, 0.886, 17.704], [6.9, 6.538, 20.829], [2.752, 9.823, 18.567], [8.649, 7.949, 21.311], [5.754, 6.154, 16.936], [6.898, 3.814, 21.025], [5.146, 2.698, 21.315], [-0.102, 9.064, 21.025], [8.648, 4.138, 22.84], [6.901, 0.033, 22.419], [6.897, 1.287, 20.837], [6.712, 3.498, 17.175], [-0.101, 0.032, 22.419], [5.154, 9.386, 22.84], [1.649, 4.136, 22.842], [3.314, 7.635, 18.424], [3.219, 5.703, 17.726], [6.902, 9.066, 21.022], [5.153, 8.023, 19.155], [6.804, 9.06, 18.596], [7.772, 3.018, 14.162], [5.144, 1.33, 22.791], [8.029, 5.62, 14.982], [1.648, 6.578, 22.78], [-0.318, 6.913, 18.387], [5.149, 6.581, 22.783], [3.398, 5.285, 22.411], [4.988, 4.477, 17.481], [3.396, 3.812, 21.023], [8.647, 9.384, 22.843], [8.651, 1.328, 22.791], [2.572, 2.366, 15.295], [8.747, 8.227, 19.228], [4.266, 7.893, 14.766], [1.647, 1.326, 22.794], [2.139, 5.24, 16.015], [5.147, 4.14, 22.837], [3.596, 1.155, 18.792], [9.312, 3.575, 16.458], [7.594, 0.347, 14.002], [1.647, 2.695, 21.318], [-0.101, 6.537, 20.828], [3.4, 6.538, 20.827], [1.652, 9.383, 22.838], [1.876, 0.311, 14.958], [8.652, 6.579, 22.785], [8.142, 0.109, 18.777], [3.975, 3.742, 15.986], [-0.101, 1.285, 20.836], [8.733, 2.623, 19.136], [2.984, 8.236, 16.49], [8.647, 2.697, 21.316], [1.728, 10.024, 16.797], [3.396, 1.286, 20.836], [5.152, 7.949, 21.308], [3.049, 1.262, 16.927], [3.401, 0.033, 22.418], [3.404, 9.065, 21.024], [0.147, 8.89, 17.535], [6.946, 1.84, 18.511], [-0.101, 3.812, 21.026], [3.466, 8.813, 13.251], [4.452, 5.939, 10.737], [5.554, 0.223, 18.565], [3.487, -0.045, 13.915], [9.561, 4.82, 12.656], [7.316, 1.233, 16.52], [7.082, 6.904, 16.003], [6.119, 7.483, 14.63], [6.666, 10.274, 15.455], [2.514, 5.12, 13.001], [9.331, 5.326, 16.156], [5.049, 2.778, 19.041], [8.528, 6.547, 17.188], [10.117, 9.896, 11.832], [3.28, 3.869, 11.756], [1.413, 3.433, 16.634], [2.879, 2.083, 11.844], [7.808, 2.849, 15.926], [0.027, 4.995, 18.505], [7.897, 4.83, 13.32]]}, "run_times": ["melt and quench of 2 cells with the learned potential PET-MAD, 64 runs (164 atoms): 2,013 to 5,082 s each on 4 vCPUs (AMD EPYC, Intel Xeon).", "r²SCAN relaxation, 128 runs (164 atoms): 107 to 628 s each on 16 vCPUs (AMD EPYC, Intel Xeon).", "HSE06 single point, 4 runs (164 atoms): 346 to 918 s each on 16 vCPUs (AMD EPYC, Intel Xeon)."]}